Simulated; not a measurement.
{"material": "Hf0.25Zr0.75O2 with Ce on 3.12% of the cation sites, stress-free", "wanted": "its permittivity, stiffness and piezoelectric constants", "series": ["Fluorite oxides with 1 Ce on cation sites, in a cell of 32 formula units, stress-free: the host changes", "Hf0.25Zr0.75O2 with 1 X on cation sites, in a cell of 32 formula units, stress-free: the element X changes", "Hf0.25Zr0.75O2 with n Ce on cation sites, in a cell of 32 formula units, stress-free: the number n changes"], "method": "Plane-wave PAW DFT in our DFT code, at 0 K, in a neutral periodic cell of 32 formula units, Zr24Hf7CeO64, with a smooth cutoff centred at 570 eV (510 in HSE06). Structures were searched with the learned potential PET-MAD, and relaxed on the forces of r²SCAN+rVV10. The cations are in one fixed quasi-random arrangement. The search for the tetragonal phase leans against forms in which Hf and Zr lose their eighth bond, so such a form can lie lower. The cell's edges are relaxed and its angles held, but for the monoclinic one. Values in r²SCAN, PBEsol, LDA and HSE06 are each relaxed again in that functional, on its own lattice. Gaps are between the last filled and the first empty level on four k-points that include Γ, after a search for lower electronic states. Optical permittivities and Born charges are by perturbation theory, on k-points that our DFT code refines. The ions' harmonic response, the stiffness and the Berry phases are by finite differences on the k-point (¼, ¼, ¼), and in HSE06 on those four points.", "definitions": "Permittivities are relative and at fixed strain, stiffnesses are at fixed field, and piezoelectric constants are the proper ones. All are those of one domain, with no part from moving walls, hopping defects or a change of phase. Axes 1, 2 and 3 are x, y and z, which lie along or near each cell's a, b and c. In the polar phase a is the long axis, and c points along the polarisation as counted from the fluorite structure. The tetragonal phase has a cell like the fluorite's, and its fourfold axis is that of its largest shift, which is usually a. d33f is along c, with the plane across it clamped. A mean is a third of the trace. The effective polar frequency is that at which one vibration with all the Born charges' strength would give the ions' part of the permittivity. The shifts are means along axis 3, for a field or a strain along it, and linearity is tested only there. Coordinations are Hoppe's effective ones.", "known_errors": ["Mean errors of r²SCAN+rVV10 against measurements at room temperature, with marks that were set beforehand: monoclinic and polar fluorites' static permittivity, 17% on 4 values (mark 25%); bulk yttria-stabilised zirconia's static permittivity, 21% on 4 values (mark 20%) and 44% on 1 change with doping, which misses; doped tetragonal and cubic films' static permittivity, 41% on 6 values (mark 25%), which misses; yttria-stabilised zirconia's optical permittivity, 9% on 1 value (mark 10%).", "For HfO2 and its alloys alone, the sizes were off by these amounts: static permittivity −31 to +145% (8 values).", "For ZrO2 and its alloys alone, the sizes were off by these amounts: static permittivity −11 to +27% (6 values); optical permittivity +9% (1 value).", "Laboratories differ by up to about half on these permittivities. Stiffnesses, piezoelectric constants, strained films and uncompensated vacancies weren't checked against measurements.", "Against denser k-meshes, in one or two doped cells, the semilocal permittivities, stiffnesses and e33 moved by 0.2% at most, and the shears' e by under 2%, but the one k-point splits tetragonal HfO2's two equal principal values by up to 6%.", "In 16 polar cells VASP, along our DFT code's patterns of shifts, differed on average by 2.9% in the ions' part of ε33, 3.7% in e33 and 0.6% in C33.", "In 3 doped hafnias, the standard deviation between two or three quasi-random arrangements was 0 to 2% in the monoclinic phase's mean static permittivity, 1 to 5% in the polar one's, 18 to 39% in the tetragonal one's and 7 to 43% in e33.", "In 5 doped zirconias, the standard deviation between two or three quasi-random arrangements was 0 to 1% in the monoclinic phase's mean static permittivity, 1 to 10% in the polar one's, 2 to 7% in the tetragonal one's and 3 to 32% in e33."], "phases": {"polar orthorhombic (Pca2₁)": {"mean_static_permittivity": {"r²SCAN+rVV10": 24.7, "r²SCAN": 25.5, "PBEsol": 26.1, "LDA": 24.4, "HSE06": 24.4}, "static_permittivity_11_22_33": {"r²SCAN+rVV10": [21.3, 26.4, 26.3], "r²SCAN": [21.8, 27.5, 27.1], "PBEsol": [22.6, 28.5, 27.2], "LDA": [21.2, 26.5, 25.4], "HSE06": [20.8, 26.3, 26.2]}, "mean_optical_permittivity": {"r²SCAN+rVV10": 5.05, "r²SCAN": 5.03, "PBEsol": 5.52, "LDA": 5.51, "HSE06": 4.66}, "e33_C_per_m2": {"r²SCAN+rVV10": -1.68, "r²SCAN": -1.5, "PBEsol": -1.57, "LDA": -1.79, "HSE06": -1.43}, "e31_C_per_m2": {"r²SCAN+rVV10": -1.64, "r²SCAN": -1.91, "PBEsol": -1.54, "LDA": -1.2, "HSE06": -1.97}, "e32_C_per_m2": {"r²SCAN+rVV10": -1.81, "r²SCAN": -1.81, "PBEsol": -1.71, "LDA": -1.65, "HSE06": -1.72}, "e15_C_per_m2": {"r²SCAN+rVV10": -0.23, "r²SCAN": -0.28, "PBEsol": -0.23, "LDA": -0.16, "HSE06": -0.31}, "e24_C_per_m2": {"r²SCAN+rVV10": 0.7, "r²SCAN": 0.7, "PBEsol": 0.75, "LDA": 0.76, "HSE06": 0.62}, "d33_pm_per_V": {"r²SCAN+rVV10": -2.8, "r²SCAN": -2.0, "PBEsol": -2.7, "LDA": -3.6, "HSE06": -1.8}, "d31_pm_per_V": {"r²SCAN+rVV10": -2.4, "r²SCAN": -3.7, "PBEsol": -2.2, "LDA": -0.7, "HSE06": -4.2}, "d32_pm_per_V": {"r²SCAN+rVV10": -2.8, "r²SCAN": -2.6, "PBEsol": -2.8, "LDA": -2.6, "HSE06": -2.3}, "d15_pm_per_V": {"r²SCAN+rVV10": -2.6, "r²SCAN": -3.4, "PBEsol": -2.7, "LDA": -1.7, "HSE06": -3.7}, "d24_pm_per_V": {"r²SCAN+rVV10": 7.9, "r²SCAN": 8.1, "PBEsol": 9.1, "LDA": 8.7, "HSE06": 6.8}, "d33f_pm_per_V": {"r²SCAN+rVV10": -4.48, "r²SCAN": -3.95, "PBEsol": -4.33, "LDA": -4.8, "HSE06": -3.61}, "C11_C22_C33_GPa": {"r²SCAN+rVV10": [378, 391, 376], "r²SCAN": [356, 390, 381], "PBEsol": [366, 378, 365], "LDA": [403, 396, 375], "HSE06": [353, 405, 398]}, "C23_C13_C12_GPa": {"r²SCAN+rVV10": [128, 113, 150], "r²SCAN": [128, 105, 138], "PBEsol": [127, 114, 147], "LDA": [135, 131, 168], "HSE06": [132, 103, 137]}, "C44_C55_C66_GPa": {"r²SCAN+rVV10": [89, 90, 127], "r²SCAN": [87, 83, 121], "PBEsol": [83, 84, 120], "LDA": [88, 93, 130], "HSE06": [90, 82, 122]}, "Hill_bulk_and_shear_moduli_GPa": {"r²SCAN+rVV10": [214, 110], "r²SCAN": [207, 107], "PBEsol": [209, 104], "LDA": [226, 110], "HSE06": [210, 109]}, "gap_eV": {"r²SCAN+rVV10": 2.41, "r²SCAN": 2.37, "PBEsol": 2.12, "LDA": 2.19, "HSE06": 4.15}, "lattice_constants_A": {"r²SCAN+rVV10": [5.271, 5.065, 5.087], "r²SCAN": [5.287, 5.076, 5.102], "PBEsol": [5.259, 5.057, 5.077], "LDA": [5.215, 5.021, 5.037], "HSE06": [5.272, 5.065, 5.091]}, "what_explains_them_in_r²SCAN+rVV10": {"volume_per_cation_site_A3": 33.95, "density_g_per_cm3": 7.035, "by_element": {"Ce": {"coordination": 6.7, "bond_A": 2.26, "bader_charge_e": 2.41, "mean_born_charge_e": 5.53, "shift_against_O_pm_per_MV_per_cm": 1.14, "shift_against_O_pm_per_percent_of_strain": -1.92}, "Zr": {"coordination": 6.8, "bond_A": 2.147, "bader_charge_e": 2.69, "mean_born_charge_e": 5.37, "shift_against_O_pm_per_MV_per_cm": 0.86, "shift_against_O_pm_per_percent_of_strain": -1.2}, "Hf": {"coordination": 6.8, "bond_A": 2.135, "bader_charge_e": 2.73, "mean_born_charge_e": 5.29, "shift_against_O_pm_per_MV_per_cm": 0.82, "shift_against_O_pm_per_percent_of_strain": -1.15}, "O": {"coordination": 3.4, "bond_A": 2.146, "bader_charge_e": -1.35, "mean_born_charge_e": -2.68}}, "largest_shear_stress_that_the_held_shape_leaves_GPa": 0.3, "anions'_mean_polar_shift_A": 0.285, "effective_polar_frequency_per_cm": 304, "ions'_part_of_the_permittivity_33": {"linear": 21.3, "between fields of ±1 MV/cm": 21.3}, "with_the_ions_clamped": {"e33_C_per_m2": 0.65, "C33_GPa": 426}, "ions'_part_of_e33_C_per_m2": {"linear": -2.33, "between strains of ±0.5%": -2.33}}}, "tetragonal (P4₂/nmc)": {"mean_static_permittivity": {"r²SCAN+rVV10": 52.9, "r²SCAN": 65.0, "PBEsol": 55.5, "LDA": 42.0, "HSE06": 56.9}, "static_permittivity's_principal_values": {"r²SCAN+rVV10": [18.6, 68.3, 71.8], "r²SCAN": [18.5, 85.2, 91.3], "PBEsol": [20.0, 71.5, 75.0], "LDA": [20.6, 51.9, 53.6], "HSE06": [18.6, 75.2, 77.0]}, "mean_optical_permittivity": {"r²SCAN+rVV10": 5.1, "r²SCAN": 5.07, "PBEsol": 5.58, "LDA": 5.6, "HSE06": 4.71}, "Hill_bulk_and_shear_moduli_GPa": {"r²SCAN+rVV10": [196, 76]}, "gap_eV": {"r²SCAN+rVV10": 2.8, "r²SCAN": 2.74, "PBEsol": 2.5, "LDA": 2.59, "HSE06": 4.45}, "lattice_constants_A": {"r²SCAN+rVV10": [5.204, 5.085, 5.085], "r²SCAN": [5.23, 5.096, 5.097], "PBEsol": [5.183, 5.074, 5.075], "LDA": [5.116, 5.036, 5.037], "HSE06": [5.207, 5.081, 5.082]}, "share_of_Hf_and_Zr_with_eight_bonds_of_those_that_vacancies_allow": {"r²SCAN+rVV10": 1.0, "r²SCAN": 1.0, "PBEsol": 1.0, "LDA": 1.0, "HSE06": 1.0}, "what_explains_them_in_r²SCAN+rVV10": {"volume_per_cation_site_A3": 33.64, "density_g_per_cm3": 7.1, "by_element": {"Ce": {"coordination": 7.6, "bond_A": 2.29, "bader_charge_e": 2.42, "mean_born_charge_e": 5.37, "shift_against_O_pm_per_MV_per_cm": 1.58}, "Zr": {"coordination": 6.7, "bond_A": 2.156, "bader_charge_e": 2.7, "mean_born_charge_e": 5.45, "shift_against_O_pm_per_MV_per_cm": 2.53}, "Hf": {"coordination": 6.6, "bond_A": 2.142, "bader_charge_e": 2.74, "mean_born_charge_e": 5.36, "shift_against_O_pm_per_MV_per_cm": 2.85}, "O": {"coordination": 3.3, "bond_A": 2.157, "bader_charge_e": -1.35, "mean_born_charge_e": -2.71}}, "anions'_mean_tetragonal_shift_along_a_b_c_A": [0.26, 0.02, 0.02], "effective_polar_frequency_per_cm": 196, "ions'_part_of_the_permittivity_33": {"linear": 64.8, "between fields of ±1 MV/cm": 64.4}}}, "monoclinic (P2₁/c)": {"mean_static_permittivity": {"r²SCAN+rVV10": 19.7, "r²SCAN": 20.0, "PBEsol": 20.5, "LDA": 19.4, "HSE06": 19.1}, "static_permittivity's_principal_values": {"r²SCAN+rVV10": [16.1, 20.6, 22.3], "r²SCAN": [16.6, 20.8, 22.6], "PBEsol": [16.9, 21.3, 23.4], "LDA": [16.0, 20.2, 22.2], "HSE06": [16.2, 19.7, 21.5]}, "mean_optical_permittivity": {"r²SCAN+rVV10": 4.89, "r²SCAN": 4.85, "PBEsol": 5.3, "LDA": 5.3, "HSE06": 4.49}, "Hill_bulk_and_shear_moduli_GPa": {"r²SCAN+rVV10": [168, 93]}, "gap_eV": {"r²SCAN+rVV10": 2.49, "r²SCAN": 2.43, "PBEsol": 2.2, "LDA": 2.27, "HSE06": 4.22}, "lattice_constants_A": {"r²SCAN+rVV10": [5.291, 5.133, 5.233], "r²SCAN": [5.334, 5.159, 5.225], "PBEsol": [5.301, 5.135, 5.213], "LDA": [5.244, 5.091, 5.183], "HSE06": [5.332, 5.159, 5.2]}, "what_explains_them_in_r²SCAN+rVV10": {"angles_deg": [90.0, 90.0, 99.1], "volume_per_cation_site_A3": 35.08, "density_g_per_cm3": 6.808, "by_element": {"Ce": {"coordination": 6.7, "bond_A": 2.249, "bader_charge_e": 2.41, "mean_born_charge_e": 5.5, "shift_against_O_pm_per_MV_per_cm": 0.61}, "Zr": {"coordination": 6.7, "bond_A": 2.143, "bader_charge_e": 2.68, "mean_born_charge_e": 5.3, "shift_against_O_pm_per_MV_per_cm": 0.56}, "Hf": {"coordination": 6.7, "bond_A": 2.131, "bader_charge_e": 2.72, "mean_born_charge_e": 5.23, "shift_against_O_pm_per_MV_per_cm": 0.54}, "O": {"coordination": 3.4, "bond_A": 2.143, "bader_charge_e": -1.34, "mean_born_charge_e": -2.64}}, "largest_shear_stress_that_the_held_shape_leaves_GPa": 0.2, "effective_polar_frequency_per_cm": 344, "ions'_part_of_the_permittivity_33": {"linear": 15.5, "between fields of ±1 MV/cm": 15.5}}}}, "changes": {"from": "Hf0.25Zr0.75O2, stress-free", "the polar phase's mean static permittivity": {"r²SCAN+rVV10": 0.8, "r²SCAN": 0.8, "PBEsol": 0.8, "LDA": 0.8, "HSE06": 0.7, "methods_agree_on_the_sign": "yes"}, "the polar phase's e33, in C/m²": {"r²SCAN+rVV10": -0.09, "r²SCAN": -0.07, "PBEsol": -0.07, "LDA": -0.1, "HSE06": -0.05, "methods_agree_on_the_sign": "yes"}, "the polar phase's d33 with its plane clamped, in pm/V": {"r²SCAN+rVV10": -0.33, "r²SCAN": -0.26, "PBEsol": -0.28, "LDA": -0.35, "HSE06": -0.18, "methods_agree_on_the_sign": "yes"}, "the tetragonal phase's mean static permittivity": {"r²SCAN+rVV10": -0.6, "r²SCAN": -0.2, "PBEsol": -1.1, "LDA": -0.8, "HSE06": 0.0, "methods_agree_on_the_sign": "too close to tell"}, "the monoclinic phase's mean static permittivity": {"r²SCAN+rVV10": 0.6, "r²SCAN": 0.5, "PBEsol": 0.5, "LDA": 0.4, "HSE06": 0.4, "methods_agree_on_the_sign": "yes"}}, "r²SCAN+rVV10_structure_of_the_polar_phase": {"cell_A": [[10.541, 0.0, 0.0], [0.0, 10.131, 0.0], [0.0, 0.0, 10.174]], "fractional_positions": {"Ce": "0.9892 0.9974 0.9962", "Zr": "0.9844 0.9914 0.4999; 0.0148 0.7548 0.7476; 0.9851 0.4913 0.0010; 0.9833 0.4912 0.4998; 0.0159 0.2613 0.7481; 0.0153 0.2609 0.2542; 0.7622 0.9914 0.7460; 0.7648 0.9903 0.2523; 0.7338 0.7582 0.0008; 0.7346 0.7575 0.4994; 0.7643 0.4907 0.7506; 0.7651 0.4921 0.2495; 0.7320 0.2609 0.0009; 0.4841 0.9909 0.0008; 0.4843 0.9906 0.5005; 0.4847 0.4918 0.5003; 0.5152 0.2579 0.7505; 0.5146 0.2581 0.2506; 0.2662 0.9892 0.7507; 0.2346 0.7583 0.4994; 0.2663 0.4910 0.7502; 0.2663 0.4931 0.2513; 0.2362 0.2612 0.0027; 0.2352 0.2573 0.4995", "Hf": "0.0160 0.7585 0.2495; 0.7326 0.2583 0.4990; 0.5161 0.7574 0.7505; 0.5159 0.7589 0.2491; 0.4840 0.4922 0.9999; 0.2667 0.9903 0.2512; 0.2361 0.7556 0.9997", "O": "0.8632 0.8531 0.8701; 0.8835 0.8552 0.6230; 0.8673 0.8546 0.3750; 0.8784 0.8491 0.1283; 0.9341 0.5870 0.8175; 0.8160 0.5895 0.5693; 0.9334 0.5902 0.3185; 0.8151 0.5877 0.0663; 0.8658 0.3544 0.8748; 0.8823 0.3544 0.6233; 0.8644 0.3559 0.3756; 0.8836 0.3570 0.1260; 0.9278 0.0916 0.8036; 0.8129 0.0878 0.5616; 0.9345 0.0888 0.3163; 0.8104 0.0935 0.0735; 0.6143 0.8930 0.8740; 0.6323 0.8916 0.6237; 0.6152 0.8927 0.3743; 0.6322 0.8945 0.1250; 0.6825 0.6593 0.8186; 0.5662 0.6586 0.5717; 0.6826 0.6602 0.3187; 0.5661 0.6591 0.0709; 0.6148 0.3950 0.8751; 0.6342 0.3922 0.6246; 0.6159 0.3935 0.3751; 0.6319 0.3955 0.1246; 0.6814 0.1592 0.8206; 0.5666 0.1587 0.5702; 0.6822 0.1601 0.3205; 0.5631 0.1613 0.0692; 0.3673 0.8529 0.8751; 0.3846 0.8541 0.6253; 0.3661 0.8555 0.3740; 0.3850 0.8549 0.1250; 0.4344 0.5900 0.8208; 0.3159 0.5894 0.5693; 0.4338 0.5921 0.3203; 0.3179 0.5898 0.0691; 0.3666 0.3558 0.8746; 0.3845 0.3551 0.6240; 0.3661 0.3562 0.3741; 0.3845 0.3573 0.1242; 0.4312 0.0899 0.8204; 0.3164 0.0892 0.5710; 0.4328 0.0893 0.3201; 0.3135 0.0887 0.0717; 0.1222 0.8843 0.8700; 0.1339 0.8934 0.6232; 0.1159 0.8941 0.3737; 0.1410 0.8865 0.1289; 0.1834 0.6551 0.8215; 0.0664 0.6588 0.5691; 0.1819 0.6596 0.3199; 0.0655 0.6614 0.0686; 0.1173 0.3922 0.8757; 0.1340 0.3931 0.6254; 0.1166 0.3944 0.3766; 0.1347 0.3994 0.1264; 0.1767 0.1520 0.8279; 0.0665 0.1607 0.5682; 0.1840 0.1586 0.3204; 0.0681 0.1728 0.0758"}}, "run_times": ["one phase's search with PET-MAD, and its r²SCAN+rVV10 relaxations in our DFT code, 6 runs (96 atoms): 123 to 345 s each on 8 vCPUs (AMD EPYC, Intel Xeon).", "r²SCAN+rVV10 relaxations and responses to fields and strains, for 3 phases, in our DFT code (96 atoms): 3,816 s on 16 vCPUs (Intel Xeon).", "the phases relaxed again in r²SCAN, in our DFT code, with steps from PET-MAD (96 atoms): 218 s on 8 vCPUs (Intel Xeon).", "r²SCAN relaxations and responses to fields and strains, for 3 phases, in our DFT code (96 atoms): 2,004 s on 16 vCPUs (Intel Xeon).", "the phases relaxed again in PBEsol, in our DFT code, with steps from PET-MAD (96 atoms): 112 s on 8 vCPUs (AMD EPYC).", "PBEsol relaxations and responses to fields and strains, for 3 phases, in our DFT code (96 atoms): 1,947 s on 16 vCPUs (Intel Xeon).", "the phases relaxed again in LDA, in our DFT code, with steps from PET-MAD (96 atoms): 257 s on 8 vCPUs (Intel Xeon).", "LDA relaxations and responses to fields and strains, for 3 phases, in our DFT code (96 atoms): 1,305 s on 16 vCPUs (Intel Xeon).", "HSE06 relaxations and responses to fields and strains, for 3 phases, in our DFT code (96 atoms): 16,067 s on 16 vCPUs (AMD EPYC)."]}